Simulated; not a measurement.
{"material": "amorphous SiO₂/largely crystalline HfO₂ with an oxide layer of 50% Eu and 50% Nb", "family": "dipole layers between amorphous silica and largely crystalline hafnia", "design": {"dopant": "Eu", "codopant": "Nb", "share": 50}, "added_cations_1e14_per_cm2": {"Eu": 3.63, "Nb": 3.63}, "method": "Learned potentials made this structure. NEP89 quenched the two films, and PET-MAD relaxed them, and then, with every mass set to 25 u, melted the middle of the stack at 5000 K, held it at 3200 K for 4.5 ps, cooled it to 1400 K in 9 ps and then to 100 K, and relaxed it. r²SCAN in VASP at 420 eV (PAW, Γ point, dipole correction) then relaxed it for up to 12 steps, towards 0.12 eV/Å. Atoms tagged 0 stayed where the potentials put them, and those tagged 2 moved as one body. A threshold shift is the vacuum step of a blank, which is the same stack with a layer of HfO₂, less this stack's. The learned potential is poor for open 4f shells, so it melted Y in place of Eu, and only the DFT relaxation tells the two apart. There Eu is trivalent, with its 4f electrons held in the core, so their levels are left out of the gap. Our DFT code has no PAW file of Eu, Gd or Yb with 4f in the core, so VASP calculated these cells. The undoped ones are our DFT code's.", "check_against_measurements": "This method missed its check: for six elements, differences between mean shifts were 0.32 V off, where 0.25 was allowed and predicting no change gives 0.44. That supports a large change's direction, and not its size. The other quantities are unchecked. No measured shift was compared for Eu. No measured shift was compared for Nb.", "limits": "There is no silicon channel, gate metal or fixed charge, and the layer was put at the interface by hand. The potentials have no explicit long-range electrostatics. PET-MAD's energies favour large dipoles more than r²SCAN's do, so it probably exaggerates differences between layers. The slab's free faces can set its gap. The melt's height is fixed by an assumed volume for each oxide, which the added thickness mostly repeats.", "note": "This is one small glass. Its step scatters from glass to glass by 0.6 to 1.2 V, depending on the layer, so only the mean of many is a prediction. A state's shares are of its weight inside VASP's PAW spheres, and another division would give other shares.", "zero_of_the_shifts": "The blank only adds HfO₂ to HfO₂, which should shift nothing, yet its vacuum step lies 0.26 ± 0.05 V from that of the stack with no layer, for an unknown cause. So the zero of these shifts is unsure by about that much, and those from the blank were mostly more negative than the measured ones. This layer's mean shift is negative from the blank and positive from the stack with no layer, so the calculation doesn't show which way it moves a threshold.", "threshold_shift_of_all_cells_V": {"mean": -0.213, "standard_error": 0.067, "cells": 127, "mean_from_the_stack_with_no_layer": 0.052}, "r2SCAN": {"vacuum_step_hafnia_less_silica_eV": -0.959, "slab_gap_eV": 3.152, "highest_filled_state_shares": {"O": 0.93, "Si": 0.0, "Hf": 0.07, "Eu": 0.0, "Nb": 0.0}, "lowest_empty_state_shares": {"O": 0.13, "Si": 0.0, "Hf": 0.05, "Eu": 0.03, "Nb": 0.79}, "threshold_shift_V": 0.212, "largest_force_left_eV_per_angstrom": 0.168, "dopants": {"Eu": {"effective_coordination_number": 5.27, "oxygen_bond_angstrom": 2.292, "share_of_its_oxygens_on_Si": 0.44, "share_of_its_oxygens_on_Hf": 0.33}, "Nb": {"effective_coordination_number": 4.61, "oxygen_bond_angstrom": 1.94, "share_of_its_oxygens_on_Si": 0.15, "share_of_its_oxygens_on_Hf": 0.6}}, "Si_O_Si_bridges": 43, "oxygens_on_one_Si": 10, "O_O_bonds": 0}, "structure_from_the_learned_potentials": {"cell_angstrom": [10.5, 10.5, 29.0], "elements": "O Si Si O Si Si O O O O O O O O Si Si O Si O O Si O Si O O O O O O O O O Si Si Si Si O Si O O O O O O O O O Si Si Si O O Si O Si Si Si O O Si O Si O O O O O O O O Si O O O O Hf O Hf Hf O O Hf O O Hf O O O O O O O O O Hf O O O O Hf Hf O Hf Hf Hf O O Hf O Hf O O Hf Hf Hf O Hf O Hf Hf O Hf O O O O O O O O O O O O Hf O O Hf O O Hf Hf O O O Eu O Eu Nb Eu O O O O Nb O O Nb Nb O Eu O O O O O O O", "tags": "001111010100100111101010100001111000001110011111100001000101111000001001212112212111211222221112121212211222212222211212111111122121111222211212111111111111111111111111", "positions_angstrom": [[3.792, 8.636, 7.494], [7.759, 6.128, 5.761], [9.817, 1.105, 9.293], [6.186, 9.368, 12.172], [0.232, 8.639, 8.847], [2.118, 8.835, 11.402], [2.529, 9.743, 5.565], [3.993, 5.34, 9.682], [0.84, 8.974, 7.368], [9.772, 7.314, 8.884], [9.82, 1.981, 7.896], [0.315, 0.647, 5.876], [0.586, 1.669, 10.129], [5.934, 2.507, 5.47], [5.158, 8.145, 8.235], [6.476, 0.054, 13.278], [9.813, 1.685, 12.842], [3.135, 1.571, 8.772], [1.951, 2.149, 12.386], [5.305, 6.587, 7.853], [8.546, 1.877, 11.904], [7.894, 6.068, 7.372], [2.952, 4.291, 10.37], [7.062, 10.428, 5.425], [2.547, 9.98, 14.648], [6.581, 5.103, 5.313], [7.075, 1.338, 7.623], [5.059, 8.904, 5.187], [7.426, 7.683, 5.352], [5.37, 8.304, 9.806], [1.445, 8.51, 9.942], [5.853, 0.358, 10.108], [7.461, 4.076, 10.392], [0.003, 4.905, 5.9], [1.467, 10.311, 6.65], [2.9, 5.617, 5.694], [6.392, 8.9, 7.493], [5.436, 4.038, 5.778], [2.986, 0.847, 10.217], [1.869, 7.72, 12.499], [6.521, 2.935, 9.649], [0.161, 3.307, 5.746], [8.515, 2.015, 5.574], [6.462, 5.116, 11.181], [1.34, 10.235, 11.912], [7.167, 1.328, 12.605], [2.915, 3.128, 9.204], [4.051, 10.294, 15.19], [6.088, 1.501, 8.93], [7.073, 1.446, 6.004], [10.377, 5.223, 7.499], [4.625, 1.343, 8.202], [3.629, 8.592, 5.858], [8.53, 4.91, 9.503], [6.535, 8.962, 5.854], [9.963, 1.967, 6.276], [4.356, 5.309, 8.118], [8.594, 1.286, 10.355], [9.2, 5.596, 5.179], [1.706, 1.153, 11.16], [3.708, 9.258, 11.382], [5.224, 9.526, 10.848], [9.871, 9.995, 9.126], [1.372, 5.433, 5.226], [4.016, 4.548, 5.107], [2.956, 5.472, 7.319], [5.168, 4.098, 7.393], [2.117, 0.875, 7.723], [5.03, 0.302, 13.967], [3.246, 7.139, 5.286], [9.157, 5.873, 8.352], [8.321, 3.46, 11.62], [4.253, 7.321, 23.893], [7.505, 1.2, 16.728], [0.755, 10.136, 23.848], [6.065, 10.15, 19.78], [5.918, 8.769, 18.304], [0.755, 3.516, 22.358], [4.255, 8.767, 22.371], [7.841, 8.938, 20.176], [6.007, 4.931, 21.877], [2.631, 4.947, 19.798], [4.281, 3.71, 20.236], [5.551, 6.443, 16.475], [4.254, 3.515, 22.36], [7.047, 6.308, 19.076], [7.732, 6.08, 15.058], [6.007, 10.18, 21.887], [0.754, 4.881, 23.833], [7.752, 10.135, 23.848], [7.757, 4.882, 23.833], [2.505, 4.929, 21.877], [9.198, 9.679, 17.99], [2.789, 6.494, 16.631], [2.328, 9.961, 19.703], [7.752, 2.077, 23.889], [7.763, 0.93, 19.882], [7.752, 7.322, 23.892], [0.32, 7.176, 15.519], [6.004, 6.177, 23.463], [7.938, 7.867, 18.377], [4.252, 2.075, 23.891], [0.755, 8.769, 22.374], [7.636, 2.413, 18.488], [5.977, 4.871, 19.763], [2.505, 2.401, 22.076], [9.505, 7.654, 22.082], [7.754, 8.768, 22.372], [9.503, 10.181, 21.892], [4.316, 7.584, 17.706], [6.004, 7.654, 22.08], [2.504, 10.182, 21.889], [9.504, 6.176, 23.463], [9.503, 0.934, 23.472], [2.504, 6.177, 23.463], [0.613, 8.991, 20.175], [1.01, 2.411, 18.766], [0.754, 2.077, 23.888], [9.558, 10.499, 19.824], [6.004, 0.93, 23.47], [2.438, 5.319, 14.261], [6.371, 4.686, 16.049], [5.614, 1.335, 18.788], [0.695, 4.953, 16.849], [1.008, 3.686, 20.201], [9.491, 6.807, 17.699], [5.979, 3.718, 17.92], [9.503, 2.402, 22.078], [4.258, 10.133, 23.845], [10.037, 4.75, 14.271], [4.255, 4.881, 23.834], [0.82, 0.95, 20.096], [1.4, 6.353, 19.355], [10.061, 0.095, 15.463], [0.999, 7.074, 17.628], [9.505, 4.929, 21.876], [6.002, 2.402, 22.077], [7.753, 3.516, 22.359], [2.505, 7.655, 22.081], [4.204, 9.327, 20.233], [4.232, 2.307, 17.703], [2.504, 0.932, 23.471], [7.532, 3.618, 20.114], [0.754, 7.322, 23.892], [2.595, 3.671, 18.045], [2.293, 7.598, 14.568], [2.701, 1.154, 18.55], [1.142, 4.149, 12.866], [9.491, 5.576, 15.767], [6.373, 7.791, 14.797], [4.233, 3.827, 16.119], [7.69, 8.449, 16.418], [4.499, 8.77, 15.687], [8.272, 4.218, 16.708], [8.458, 10.225, 16.207], [4.997, 6.658, 13.311], [4.142, 0.96, 16.282], [2.399, 4.411, 15.929], [5.259, 4.996, 12.629], [5.987, 4.135, 14.073], [0.979, 0.956, 14.092], [1.51, 4.734, 10.848], [9.63, 1.939, 18.386], [1.637, 2.898, 15.135], [3.779, 4.07, 11.83], [2.485, 8.628, 18.073], [4.264, 6.15, 19.14], [7.417, 9.848, 14.394]]}, "structure_after_r2SCAN": {"cell_angstrom": [10.5, 10.5, 29.0], "elements": "O Si Si O Si Si O O O O O O O O Si Si O Si O O Si O Si O O O O O O O O O Si Si Si Si O Si O O O O O O O O O Si Si Si O O Si O Si Si Si O O Si O Si O O O O O O O O Si O O O O Hf O Hf Hf O O Hf O O Hf O O O O O O O O O Hf O O O O Hf Hf O Hf Hf Hf O O Hf O Hf O O Hf Hf Hf O Hf O Hf Hf O Hf O O O O O O O O O O O O Hf O O Hf O O Hf Hf O O O Eu O Eu Nb Eu O O O O Nb O O Nb Nb O Eu O O O O O O O", "tags": "001111010100100111101010100001111000001110011111100001000101111000001001212112212111211222221112121212211222212222211212111111122121111222211212111111111111111111111111", "positions_angstrom": [[3.792, 8.636, 7.494], [7.759, 6.128, 5.761], [9.83, 1.103, 9.294], [6.203, 9.284, 12.116], [0.238, 8.624, 8.835], [2.115, 8.749, 11.342], [2.529, 9.743, 5.565], [3.921, 5.345, 9.664], [0.84, 8.974, 7.368], [9.753, 7.319, 8.878], [9.82, 1.981, 7.896], [0.315, 0.647, 5.876], [0.595, 1.661, 10.142], [5.934, 2.507, 5.47], [5.158, 8.145, 8.235], [6.562, -0.112, 13.276], [9.841, 1.764, 12.78], [3.135, 1.569, 8.751], [1.979, 2.024, 12.4], [5.305, 6.587, 7.853], [8.519, 1.852, 11.893], [7.894, 6.068, 7.372], [2.858, 4.262, 10.277], [7.062, 10.428, 5.425], [2.59, 9.76, 14.468], [6.581, 5.103, 5.313], [7.075, 1.338, 7.623], [5.059, 8.904, 5.187], [7.426, 7.683, 5.352], [5.366, 8.284, 9.797], [1.489, 8.452, 9.86], [5.846, 0.34, 10.101], [7.431, 4.078, 10.383], [0.003, 4.905, 5.9], [1.467, 10.311, 6.65], [2.9, 5.617, 5.694], [6.392, 8.9, 7.493], [5.436, 4.038, 5.778], [3.009, 0.844, 10.195], [1.818, 7.594, 12.373], [6.522, 2.915, 9.644], [0.161, 3.307, 5.746], [8.515, 2.015, 5.574], [6.395, 5.077, 11.162], [1.3, 10.139, 11.81], [7.209, 1.212, 12.638], [2.87, 3.124, 9.095], [4.018, 10.066, 15.172], [6.086, 1.487, 8.929], [7.073, 1.446, 6.004], [10.377, 5.223, 7.499], [4.625, 1.343, 8.202], [3.629, 8.592, 5.858], [8.516, 4.915, 9.51], [6.535, 8.962, 5.854], [9.963, 1.967, 6.276], [4.356, 5.309, 8.118], [8.592, 1.267, 10.347], [9.2, 5.596, 5.179], [1.724, 1.08, 11.144], [3.694, 9.228, 11.363], [5.212, 9.503, 10.833], [9.903, 9.993, 9.135], [1.372, 5.433, 5.226], [4.016, 4.548, 5.107], [2.956, 5.472, 7.319], [5.168, 4.098, 7.393], [2.117, 0.875, 7.723], [5.156, 0.025, 14.069], [3.246, 7.139, 5.286], [9.157, 5.873, 8.352], [8.284, 3.439, 11.612], [4.096, 6.95, 23.75], [7.388, 0.889, 16.642], [0.598, 9.764, 23.706], [5.912, 9.811, 19.669], [5.799, 8.418, 18.224], [0.598, 3.144, 22.216], [4.098, 8.396, 22.228], [7.675, 8.584, 20.068], [5.85, 4.559, 21.734], [2.465, 4.618, 19.676], [4.129, 3.332, 20.064], [5.37, 6.178, 16.4], [4.097, 3.143, 22.218], [6.906, 5.925, 18.884], [7.509, 5.812, 14.998], [5.849, 9.809, 21.744], [0.597, 4.51, 23.691], [7.595, 9.764, 23.705], [7.6, 4.511, 23.691], [2.348, 4.558, 21.735], [9.125, 9.293, 17.94], [2.669, 6.187, 16.58], [2.184, 9.647, 19.594], [7.595, 1.706, 23.746], [7.606, 0.564, 19.78], [7.595, 6.951, 23.749], [0.276, 7.017, 15.493], [5.846, 5.806, 23.321], [7.77, 7.539, 18.291], [4.095, 1.704, 23.749], [0.598, 8.398, 22.231], [7.464, 2.048, 18.428], [5.818, 4.534, 19.643], [2.348, 2.029, 21.933], [9.348, 7.283, 21.939], [7.597, 8.397, 22.23], [9.346, 9.81, 21.749], [4.17, 7.274, 17.664], [5.846, 7.283, 21.938], [2.346, 9.81, 21.746], [9.346, 5.804, 23.321], [9.346, 0.562, 23.33], [2.347, 5.806, 23.321], [0.478, 8.661, 20.048], [0.859, 2.072, 18.644], [0.597, 1.706, 23.745], [9.422, 10.177, 19.733], [5.846, 0.558, 23.328], [2.258, 5.003, 14.128], [6.168, 4.428, 15.977], [5.47, 0.988, 18.678], [0.529, 4.707, 16.777], [0.861, 3.329, 20.081], [9.337, 6.498, 17.596], [5.855, 3.39, 17.837], [9.346, 2.031, 21.935], [4.101, 9.762, 23.702], [9.849, 4.62, 14.207], [4.098, 4.51, 23.691], [0.672, 0.611, 19.963], [1.276, 6.031, 19.228], [10.091, -0.133, 15.523], [0.858, 6.824, 17.521], [9.348, 4.558, 21.733], [5.845, 2.03, 21.934], [7.596, 3.145, 22.216], [2.348, 7.284, 21.938], [4.052, 8.969, 20.095], [4.088, 2.061, 17.692], [2.347, 0.561, 23.328], [7.364, 3.27, 20.016], [0.597, 6.95, 23.75], [2.414, 3.373, 17.956], [2.268, 7.346, 14.471], [2.581, 0.862, 18.493], [0.776, 3.91, 12.677], [9.273, 5.307, 15.787], [6.238, 7.604, 14.696], [4.116, 3.565, 16.081], [7.57, 8.179, 16.353], [4.382, 8.542, 15.721], [8.092, 3.927, 16.599], [8.432, 9.942, 16.166], [4.704, 6.511, 13.27], [3.999, 0.756, 16.232], [2.254, 4.16, 15.844], [5.093, 4.856, 12.556], [5.79, 3.927, 13.989], [0.958, 0.731, 14.08], [1.394, 4.659, 10.72], [9.462, 1.603, 18.324], [1.452, 2.59, 15.198], [3.7, 3.895, 11.671], [2.351, 8.337, 17.967], [4.127, 5.814, 19.075], [7.566, 9.604, 14.272]]}, "run_times": ["melt and quench of 2 cells with the learned potential PET-MAD, 64 runs (168 atoms): 2,501 to 6,194 s each on 4 vCPUs (AMD EPYC, Intel Xeon).", "r²SCAN relaxation in VASP, 128 runs (168 atoms): 1,434 to 18,487 s each on 16 vCPUs (AMD EPYC, Intel Xeon).", "HSE06 single point in VASP, 4 runs (168 atoms): 1,682 to 2,807 s each on 16 vCPUs (AMD EPYC, Intel Xeon)."]}